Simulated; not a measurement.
{"formula": "Sc0.892Y0.108N", "space_group": "Fm-3m", "property": "random alloy", "of": {"alloy": "Sc1-xYxN", "x": 0.108}, "method": {"name": "r²SCAN on a special quasirandom cell of 130 atoms, at 0 K and without the entropy of mixing; the gap is HSE06's without spin–orbit coupling, self-consistent on one k-point, plus what a dense mesh adds in the end members, and with degenerate band edges averaged", "program": "The DFT code, and icet 4.0 for the arrangement", "known_error": "In our tests on 27 semiconductors to which it gave under 1 eV, HSE06 missed the measured gap by 0.2 eV on average; in 15 alloys, mostly of tetrahedral semiconductors, its bowing was 0.2 eV off on average."}, "notes": ["The distances are means over each shared site's 6 nearest atoms.", "The formation energy is relative to hcp Sc (ferromagnetic in r²SCAN, unlike the real metal; the moments lower it by about 40 meV per atom), hcp Y (ferromagnetic in r²SCAN, unlike the real metal; the moments lower it by about 40 meV per atom) and N₂ molecules.", "Our list of phases has no other structure of this formula, so none was compared."], "structure": {"cell": {"a": 4.546}, "sites": [[{"Sc": 0.892, "Y": 0.108}, "4a", 0, 0, 0], ["N", "4b", 0.5, 0.5, 0.5]], "relaxed_in": "r²SCAN", "starting_structure": "one between the relaxed ScN and YN, both begun in the structure of ScN, which is a measured one from the Crystallography Open Database"}, "values": {"band_gap_eV": 0.95, "band_gap_with_spin_orbit_eV": 0.94, "gap_type": "indirect", "valence_top_at": "Γ", "conduction_bottom_at": "X", "least_direct_gap_at_the_points_calculated_eV": 1.91, "bowing_at_this_x_eV": -0.14, "end_members_gaps_in_this_structure_eV": {"ScN": 0.92, "YN": 1.1}, "mixing_energy_meV_per_atom": 27.8, "interaction_parameter_eV_per_shared_site": 0.578, "formation_energy_eV_per_atom": -2.128, "density_g_per_cm3": 4.5, "volume_Å3_per_atom": 11.74, "volume_above_vegards_law_percent": 0.3, "mean_nearest_neighbour_distances_Å": {"Sc–N": 2.27, "Y–N": 2.34}}, "ground_state": {"method": "r²SCAN", "program": "dft", "energy_above_hull_meV_per_atom": 28}, "notes_on_the_results": {"notes": ["The structure is the supercell's average, in ScN's symmetry, and the atoms lie up to 0.11 Å from its sites. A learned potential took the relaxation's first steps, and DFT finished it."]}, "run_times": {"this_property": ["r²SCAN single point, 10 runs (2 atoms): from 2 s (7×7×7 k-mesh, spin-polarised) to 6 s (520 k-points) on 4 vCPUs (AMD EPYC), summing to 34 s.", "r²SCAN relaxation, 2 runs (2 atoms, 9×9×9 k-mesh, 4 steps): 2 to 5 s each on 4 vCPUs (AMD EPYC).", "r²SCAN relaxation (130 atoms, 2×2×2 k-mesh, 4 steps): 1.8 min on 16 vCPUs (AMD EPYC).", "r²SCAN single point with band energies, 6 runs (2 atoms): from 2 s (10×10×10 k-mesh, bands at 12 k-points) to 4 s (65 k-points, bands at 2 k-points) on 4 vCPUs (AMD EPYC), summing to 21 s.", "r²SCAN single point with band energies (130 atoms, 1 k-point, bands at 4 k-points): 28 s on 16 vCPUs (AMD EPYC).", "The learned potential PET-MAD, first guess at the structure, which DFT may not use (2 atoms): 16 s on 4 vCPUs (AMD EPYC).", "The learned potential PET-MAD, relaxations of the shaken end members, with the choice of their supercell (130 atoms): 33 s on 4 vCPUs (Intel Xeon).", "HSE06 single point with band energies, 4 runs (2 atoms, bands at 2 k-points): from 5 s to 10 s (both of those: 65 k-points) on 16 vCPUs (AMD EPYC), summing to 33 s.", "icet and the learned potential PET-MAD, search for a special quasirandom structure, and its relaxation to start DFT from (130 atoms): 26 s on 4 vCPUs (Intel Xeon).", "r²SCAN+SOC single point with band energies, 2 runs (2 atoms, 65 k-points, bands at 2 k-points): 5 to 6 s each on 4 vCPUs (AMD EPYC).", "HSE06 single point with unfolded bands (130 atoms, 1 k-point, bands at 2 k-points): 27 min on 16 vCPUs (AMD EPYC).", "Together these used 8.2 vCPU-hours.", "Its runs, timed or not, include those on its pure end members."]}}